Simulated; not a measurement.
{"formula": "V4O9", "space_group": "Cmmm", "property": "relaxed structure and formation energy", "method": {"name": "r²SCAN+U (U = 1 eV on V)", "program": "dft", "known_error": "On oxides and halides with a U in our tests, it missed measured formation enthalpies by 0.03 eV per atom and volumes by 1% on average. Its competing phases and elements may have used any of our builds. Put on one zero, their energies agreed within 0.13 meV per atom in nine of ten, but about one magnetic run in fifty ended in another state."}, "notes": ["The hull is built from a list of measured and predicted phases of these elements, in the same method. Most of those were relaxed by a learned potential and then loosely by DFT, which in a few left the potential's cell as it was.", "The energies of the metals with a U, and of O₂, F₂ and Cl₂, each have a shift that is fitted to measured formation enthalpies.", "A label such as V1 counts that element's sites, in the structure's order.", "The formation energy is relative to V's fitted energy and O₂'s fitted energy.", "In our tests on six oxides and oxyhalides of Ti or V with one d electron, the gap in r²SCAN with a U was 0.1 to 0.7 eV too narrow in three, but about 0.8 too wide in the three whose measured gaps are only 0.1 to 0.2 eV.", "r²SCAN+U can choose the wrong magnetic order, or give one to a crystal that really has none.", "A U can give moments to a compound with one d electron that really has none, as it does the metal SrVO₃, and VO₂, whose ions really pair."], "caution": "Some of these results are doubtful; see the notes after them.", "structure": {"cell": {"a": 8.626, "b": 10.373, "c": 7.29}, "sites": [["V", "8n", 0, 0.204, 0.2284], ["V", "8o", 0.3174, 0, 0.2557], ["O", "4g", 0.3007, 0, 0], ["O", "4h", 0.3465, 0, 0.5], ["O", "4i", 0, 0.1622, 0], ["O", "8n", 0, 0.3733, 0.2431], ["O", "16r", 0.1633, 0.1341, 0.2994]], "relaxed_in": "r²SCAN+U (U = 1 eV on V)", "before_relaxation": {"source": "a calculated one from the Open Quantum Materials Database", "space_group": "Cmmm", "cell": {"a": 8.625, "b": 10.416, "c": 7.292}, "sites": [["V", "8n", 0, 0.2031, 0.2274], ["V", "8o", 0.3179, 0, 0.2543], ["O", "4g", 0.2938, 0, 0], ["O", "4h", 0.3514, 0, 0.5], ["O", "4i", 0, 0.1506, 0], ["O", "8n", 0, 0.3742, 0.2339], ["O", "16r", 0.1651, 0.1359, 0.3051]]}}, "values": {"formation_energy_eV_per_atom": -2.299, "energy_above_hull_meV_per_atom": 77, "band_gap_eV": 0.6, "gap_is_direct": true, "least_direct_gap_eV": 0.6, "density_g_per_cm3": 3.54, "volume_Å3_per_atom": 12.54, "magnetic_order": "ferromagnetic", "kind_of_order_is_decided_in_this_method": false, "net_moment_μB_per_formula_unit": 2.0, "dimensions_of_bonding": 3, "is_polar": false, "nearest_neighbours_Å": {"V–O": 1.67}, "neighbours": {"V1": "4 O (2 at 1.67, 1 at 1.72 and 1 at 1.76 Å) [VO₄ tetrahedron, angles 101 to 115°]", "V2": "6 O at 1.80 to 2.05 Å [VO₆ octahedron, uneven bonds, angles 80 to 96°]", "O1, O2 and O3": "2 V at 1.72 to 1.87 Å (151 to 171° apart)", "O4": "3 V (1 at 1.76 and 2 at 2.05 Å)", "O5": "2 V at 1.67 and 1.95 Å (147° apart)"}, "shortest_distances_of_other_pairs_Å": {"V–V": 3.15}, "lowest_mixture_of_other_formulas": [{"formula": "V3O7", "space_group": "C2/c", "share_of_atoms": 0.513, "formation_energy_eV_per_atom": -2.347, "structure_is_from": "the Materials Project"}, {"formula": "V6O13", "space_group": "C2/m", "share_of_atoms": 0.487, "formation_energy_eV_per_atom": -2.405, "structure_is_from": "the Materials Project"}], "energy_above_that_mixture_meV_per_atom": 77}, "measured": ["Measured on V4O9 (orthorhombic, Pnma): density 3.77 g/cm³ (X-ray density).", "Measured on V4O9 (Pnma): volume 11.76 Å³/atom (diffraction)."], "notes_on_the_results": {"notes": ["DFT reaches this structure both by itself and after a learned potential has taken the relaxation's first steps. No distortion of lower symmetry was looked for, except any that an order of spins or orbitals brings, so the crystal may be unstable against one.", "Through its 4 O, V1 shares corners with 5 V (V–O–V 130 to 151°). Through its 6 O, V2 shares an edge with 1 V, and corners with 6 V (V–O–V 130 to 171°).", "Another structure of this formula, a measured one (COD 1528207) in space group Pnma, lies 67 meV per atom below the crystal. That structure has a formation energy of −2.366 eV per atom and 11.6 Å³ per atom, and is listed with 52 atoms in its primitive cell. On its own mesh of k-points, that structure's gap is zero in r²SCAN+U (a full calculation may find another magnetic order, and a gap that differs by about 1 eV).", "The magnetic order is undecided, since the lowest states are too close to rank with confidence.", "The gap depends on the order: in r²SCAN+U and on the same k-points, another state, with opposed spins and no net moment, has a gap that is 0.24 eV wider.", "Occupations of the d shells' natural orbitals, out of 1 for each spin, with U = 1 eV on V: V1, majority 0.37 × 2, 0.34, 0.30, 0.29 and minority 0.35, 0.34, 0.32, 0.28, 0.27; V2, majority 0.96, 0.35, 0.27, 0.26, 0.25 and minority 0.30, 0.25, 0.19 × 2, 0.09.", "The electrons with a U may settle in several states, and this is the lowest that a search found in this cell.", "The band gap is direct, at Γ. Both edges of the gap belong to the majority spin. The conduction bands are as low at the zone-boundary point k = (0.5, 0.5, 0), to within 0.01 eV. Here k is in the reciprocal axes of the conventional cell."]}, "run_times": {"relaxation_and_ground_state": ["The learned potential PET-OMat, first guess at the structure, which DFT may not use (26 atoms): 12 s on 4 vCPUs (AMD EPYC).", "r²SCAN+U single point, 7 runs (26 atoms): from 11 s (60 k-points, light settings) to 80 s (32 k-points, spin-polarised) on 4 vCPUs, summing to 4.5 min.", "r²SCAN+U single point, 33 runs (spin-polarised): from 5 s (26 atoms, 60 k-points, light settings) to 52 s (26 atoms, 160 k-points) on 16 vCPUs, summing to 10 min.", "r²SCAN+U search for the lowest filling of the orbitals, 3 runs (26 atoms, 8 k-points, spin-polarised, light settings): 15 to 91 s each on 4 vCPUs, summing to 3.2 min.", "r²SCAN+U relaxation, 3 runs (spin-polarised): from 25 s (26 atoms, 32 k-points, 5 steps) to 42 s (52 atoms, 36 k-points, 6 steps) on 16 vCPUs, summing to 93 s.", "r²SCAN+U single point with band energies, 2 runs (26 atoms, 160 k-points, spin-polarised): 18 s (bands at 19 k-points) and 34 s (bands at 85 k-points) on 16 vCPUs (AMD EPYC).", "Together these used 3.9 vCPU-hours."]}}